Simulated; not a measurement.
{"title": "Diffusion of Cr through C49 TiSi₂, by Ti vacancies", "series": ["Cr in silicides, on a metal's site", "Guests in C49 TiSi₂, on the Ti site"], "method": "Plane-wave PAW DFT in our DFT code, in a neutral periodic cell of the ideal crystal, of fixed size, at 0 K, with no zero-point energy or spin–orbit coupling. The learned potential PET-OMat-S 1.0 proposed starting structures, and gives none of the values. r²SCAN relaxed them with quicker settings: a 2×2×2 k-mesh, a smearing of 0.2 eV, coarser grids, larger cores for a host's late metals, and plane waves that fade out around 390 eV. r²SCAN's energies are single points at those structures, on a 5×5×5 mesh (interpolated from a coarser one) with that cutoff at 510 eV and a search for lower electronic and magnetic states, and are extrapolated from a smearing of 0.1 eV to none. PBEsol, RPBE and optB86b-vdW gave single points on the coarse mesh, with spin only where r²SCAN has moments and with those structures stretched to each one's own lattice, and take r²SCAN's correction for the mesh.", "search": "The potential found 18 forms and tried 117 paths between them. r²SCAN then made 29 relaxations, screened the saddles that could matter by single points, and made 24 climbing-image elastic bands, from bent starts. No saddle's vibrations were calculated. The search allows one vacancy, within 6.0 Å of the guest, and at most one host atom on a wrong site, so it leaves out clusters of vacancies. This is diffusion through the perfect lattice, while in a real film grain boundaries are often much faster.", "definitions": "The migration barrier is the highest saddle of the lowest path found on which the guest can travel without end, over the defect's lowest form. The pair has to travel as a whole, so the vacancy must also get round the guest, or leave it and come back. A binding energy is positive where the two attract. The activation energies are the highest saddle over the lone guest on its site, with and without the cost of making the vacancy, and hold at low temperature while few guests are paired. But where a vacancy costs less than the binding energy, most guests on these sites are paired in equilibrium, so the one with equilibrium vacancies counts from the pair, and equals the migration barrier. Clusters aren't allowed for. A guest that prefers another sort of site has to pay that difference too. A removed host atom goes to a reservoir at either of two limits. Each is where the host meets that pure element (hexagonal close-packed Ti; diamond-cubic Si) or, if that comes first, where the other element's vacancies cost nothing. Each method has its own limits, which are named as in r²SCAN. These are outer bounds, which ignore antisites, the host's other compounds and any that the guest would form. A relaxation volume is by how much the defect would swell the crystal at a fixed shape (which the bulk modulus also assumes), and directions are on the conventional cell's three axes.", "known_errors": "Against measurements, the main method's activation energies with equilibrium vacancies, taken at a pure element's chemical potential or midway between the two and not at these records' narrower limits, were 51% off on average (2.25 eV, and at worst 101% too high, for Mo in MoSi₂) for 10 cases in TiC, ZrC, NbC, NiAl, MoSi₂, TiSi₂, CoSi₂ and TiN, and 9 were too high. That misses our mark for the values. The other functionals erred alike. The cell's size and the search's limits explain a part. The rest, which wasn't tested, is probably that real samples are off stoichiometry, and diffuse by clusters of defects or along boundaries. So diffusion in a real film may be many decades faster. The barrier wasn't checked apart from the other terms. In tests, a final mesh 1.6 times as dense moved 9 barriers by 0.01 eV on average (0.4% of their size, and 0.03 eV at most), and 21 vacancies' formation energies by 0.03 eV on average (1.4% of their size, and 0.13 eV at most). Cells of twice the size moved 14 barriers by 0.09 eV on average (3.0% of their size, and 0.39 eV at most), and 12 vacancies' formation energies by 0.07 eV on average (2.3% of their size, and 0.29 eV at most). VASP in our DFT code's place moved 7 barriers by 0.01 eV on average (0.3% of their size, and 0.02 eV at most), and 4 vacancies' formation energies by 0.01 eV on average (0.3% of their size, and 0.02 eV at most). The search can miss a lower path or form. Of 53 routes that a test searched again, twice as hard and with other potentials, 4 ended with a saddle or a resting form over 0.1 eV lower, and 2 with one that much higher, by up to 23% of the barrier. Binding energies are less sure in proportion. The denser mesh moved 7 of them by 0.03 eV on average (9% of their size, and 0.06 eV at most), and the larger cells moved 10 by 0.04 eV (10%, and 0.14 eV at most).", "doubts": ["Some of these results are doubtful; see the notes after them."], "host": {"name": "C49 TiSi₂", "structure": "ZrSi₂ type (C49)", "space_group": "Cmcm (63)", "r²SCAN lattice constants, Å": [3.527, 13.514, 3.565], "r²SCAN bulk modulus, GPa": 139, "supercell": "120 sites, at least 13.2 Å from their images", "formation energy, eV per atom": {"r²SCAN": -0.55, "PBEsol": -0.67, "RPBE": -0.52, "optB86b-vdW": -0.57}, "r²SCAN mean Bader charges, e": {"Ti": 1.25, "Si": -0.62}, "r²SCAN chemical potentials, in eV from the pure elements'": {"Ti-rich (where Si vacancies cost nothing)": {"Ti": -0.25, "Si": -0.7}, "Si-rich": {"Ti": -1.66, "Si": 0.0}}}, "values": {"migration barrier, eV": {"r²SCAN": 4.84, "PBEsol": 4.67, "RPBE": 4.38, "optB86b-vdW": 4.56}, "vacancy's formation energy, eV": {"against pure Ti": {"r²SCAN": 2.93, "PBEsol": 2.94, "RPBE": 2.6, "optB86b-vdW": 2.79}, "Ti-rich (where Si vacancies cost nothing)": {"r²SCAN": 2.68, "PBEsol": 2.94, "RPBE": 2.4, "optB86b-vdW": 2.79}, "Si-rich": {"r²SCAN": 1.27, "PBEsol": 0.93, "RPBE": 1.03, "optB86b-vdW": 1.09}}, "activation energy with equilibrium vacancies, eV": {"Ti-rich (where Si vacancies cost nothing)": {"r²SCAN": 7.46, "PBEsol": 7.45, "RPBE": 6.7, "optB86b-vdW": 7.22}, "Si-rich": {"r²SCAN": 6.05, "PBEsol": 5.44, "RPBE": 5.32, "optB86b-vdW": 5.52}}, "binding energy of the lowest pair, eV": {"r²SCAN": 0.06, "PBEsol": 0.16, "RPBE": 0.09, "optB86b-vdW": 0.13}, "activation energy at a fixed concentration of vacancies, eV": {"r²SCAN": 4.78, "PBEsol": 4.51, "RPBE": 4.29, "optB86b-vdW": 4.43}, "r²SCAN binding energy of a pair 4.69 Å apart, partly with the quicker settings, eV": -0.01, "the path's highest hop that moves the guest": {"in which": "the guest moves 3.46 Å", "its top over the lowest pair, eV": {"r²SCAN": 3.12, "PBEsol": 3.48, "RPBE": 3.02, "optB86b-vdW": 3.29}}, "directions": "That barrier is for travel along [0 0 1] or any equivalent. A vacancy that goes further than 6.0 Å from the guest wasn't tried, and might open more directions at that barrier.", "migration barrier within the (0 1 0) plane or any equivalent (an upper bound), eV": {"r²SCAN": 5.29, "PBEsol": 5.41, "RPBE": 4.84, "optB86b-vdW": 5.06}, "migration barrier in all three dimensions (an upper bound), eV": {"r²SCAN": 6.44, "PBEsol": 6.59, "RPBE": 5.9, "optB86b-vdW": 6.17}, "agreement": "r²SCAN, PBEsol, RPBE and optB86b-vdW put the migration barrier from 4.38 to 4.84 eV, a spread of 10% of r²SCAN's value."}, "rates": {"about": "Each is log₁₀ of a rate in s⁻¹, as ν exp(−E/kT) with that functional's energy. ν is 6.6 THz, the frequency in a sine-shaped well of the limiting hop's r²SCAN height, length and mass. That leaves out the entropy and the number of equivalent hops, which can add two or more decades, and an error of 0.1 eV is 0.75 decades at 400 °C.", "one pair's passages over the highest saddle": {"100 °C": {"r²SCAN": -52.5, "PBEsol": -50.2, "RPBE": -46.4, "optB86b-vdW": -48.7}, "400 °C": {"r²SCAN": -23.4, "PBEsol": -22.1, "RPBE": -20.0, "optB86b-vdW": -21.3}, "800 °C": {"r²SCAN": -9.9, "PBEsol": -9.1, "RPBE": -7.8, "optB86b-vdW": -8.6}}}, "the lowest form, in r²SCAN": {"form": "The guest is on a site of Ti, 0.1 Å from its centre. Empty site: Ti (3.5 Å from the guest).", "guest's nearest atoms' distances, Å": {"Si": [2.48, 2.49, 2.53, 2.57, 2.57, 2.57, 2.58, 2.59, 2.81, 2.81]}, "guest's Bader charge, e": 0.62, "guest's Bader volume, Å³": 10.7, "guest's moment, μB": 1.88, "relaxation volume, Å³": -8.6, "guest's moment in the other methods, μB": {"PBEsol": 0.0, "RPBE": 1.22, "optB86b-vdW": 0.65}, "atoms around the guest (x y z from it, Å)": "Si 1.62 0.57 1.79; Si -1.63 0.57 1.79; Si 0.00 -1.79 1.79; Si 1.76 -1.87 -0.03; Si -1.76 -1.87 -0.03; Si 1.72 0.66 -1.79; Si -1.73 0.66 -1.79; Si 0.00 -1.86 -1.80; Si 1.75 2.19 0.01; Si -1.76 2.19 0.01; Ti 0.00 2.88 1.74; Ti 0.00 2.87 -1.79"}, "the highest saddle, in r²SCAN": {"on a hop in which": "an atom of Ti moves 3.34 Å", "that atom's nearest atoms' distances, Å": {"Si": [2.31, 2.33, 2.46, 2.49, 2.8, 2.97]}, "guest's nearest atoms' distances, Å": {"Si": [2.49, 2.51, 2.53, 2.56, 2.56, 2.57, 2.58, 2.62, 2.79, 2.82], "Ti": [3.03]}, "guest's Bader charge, e": 0.6, "guest's Bader volume, Å³": 10.7, "guest's moment, μB": 1.91, "relaxation volume, Å³": 0.6, "guest's moment in the other methods, μB": {"PBEsol": 0.67, "RPBE": 1.28, "optB86b-vdW": 0.93}, "atoms around the guest (x y z from it, Å)": "Si -1.68 0.76 -1.68; Si -1.70 -1.85 0.06; Si 0.07 -1.84 -1.73; Si 0.07 -1.75 1.87; Si 2.05 0.24 1.51; Si 1.81 0.73 -1.67; Si -1.73 0.62 1.81; Si 1.85 -1.86 0.01; Si 1.64 2.25 0.23; Si -1.56 2.35 0.16; Ti 0.44 1.45 2.63; Ti 0.07 2.89 -1.73; Ti -3.49 0.13 0.04"}, "path": {"about": "Energies here are r²SCAN's with the quicker settings, over form A, which is the lowest with the final ones. These hops can be repeated without end, and each round advances the guest by 1.78 Å along [0 0 1] on average.", "forms": {"A": {"energy, eV": 0.0, "form": "The guest is on a site of Ti, 0.1 Å from its centre. Empty site: Ti (3.5 Å from the guest)."}, "B": {"energy, eV": 2.71, "form": "The guest lies off the sites, 0.82 Å from the nearest. Empty or shared sites: Si (0.8 Å from the guest), Ti (2.2 Å from the guest). An atom of Si (2.4 Å from the guest) stands on a site of Ti."}, "C": {"energy, eV": 0.06, "form": "The guest is on a site of Ti, 0.08 Å from its centre. Empty site: Ti (3.4 Å from the guest)."}}, "hops": [{"from": "A", "to": "B", "in which": "an atom of Si moves 2.89 Å and the guest moves 2.18 Å", "top, eV": 3.01}, {"from": "B", "to": "B", "in which": "an atom of Si moves 2.29 Å and an atom of Si moves 2.29 Å", "top, eV": 3.33}, {"from": "B", "to": "A", "in which": "an atom of Si moves 2.89 Å and the guest moves 2.18 Å", "top, eV": 3.01}, {"from": "A", "to": "C", "in which": "an atom of Ti moves 3.34 Å", "top, eV": 4.84}, {"from": "C", "to": "C", "in which": "the guest moves 3.46 Å", "top, eV": 3.15}, {"from": "C", "to": "A", "in which": "an atom of Ti moves 3.34 Å", "top, eV": 4.84}]}, "notes_on_the_results": {"doubts": ["A host atom's hop limits the path, and atoms can take wrong sites well under its top. Cycles with two host atoms on wrong sites weren't tried, so the barrier is an upper bound."]}, "run_times": ["r²SCAN relaxation of the perfect supercell, in our DFT code (120 atoms): 64 s on 16 vCPUs (AMD EPYC).", "r²SCAN single points at the full cutoff, on the fine mesh with a search for lower electronic states, and on the coarse mesh, in our DFT code, 10 runs (119 to 120 atoms): 26 to 44 s each on one H100.", "single points in PBEsol, RPBE, optB86b-vdW, in our DFT code, 4 runs (119 to 120 atoms): 10 to 176 s each on one H100.", "relaxations of a reference crystal or molecule in each functional, in our DFT code, 8 runs (2 to 8 atoms): 6 to 86 s each on 8 vCPUs (AMD EPYC).", "a search for forms and paths with the learned potential PET-OMat-S 1.0, which only proposes structures (119 atoms): 1,356 s on 8 vCPUs (AMD EPYC).", "a stretch of the search for the lowest path, which is many r²SCAN relaxations and elastic bands, in our DFT code (119 atoms): 1,358 s on one H100.", "a search for single sites' forms with the learned potential PET-OMat-S 1.0, which only proposes structures, 2 runs (119 to 120 atoms): 66 to 320 s each on 4 vCPUs (AMD EPYC).", "r²SCAN relaxations of one site, in our DFT code, 2 runs (119 to 120 atoms): 164 to 259 s each on 8 vCPUs (AMD EPYC, Intel Xeon 6975P-C)."]}